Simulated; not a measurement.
{"formula": "AgPF6", "space_group": "R-3", "property": "spin–orbit splittings at the band edges", "method": {"name": "r²SCAN with spin–orbit coupling", "program": "dft", "known_error": "In our tests on 11 semiconductors with no atom heavier than tellurium, r²SCAN's split-off energies were typically 5% under the measured ones (in Carrier and Wei, arXiv:cond-mat/0403409), while its gaps are usually too narrow, and its spin splittings have had only one test against measurement (Sakano et al., arXiv:1205.3005)."}, "notes": ["The bands, and so the gap, were made self-consistent with spin–orbit coupling, with no atom moved.", "The crystal has an inversion, which with time reversal keeps every level twofold, so no band's spins are split.", "Coordinates of k are in the reciprocal axes of the conventional cell.", "The remaining notes are on the crystal's structure and ground state.", "r²SCAN puts Cu's and Ag's filled d levels too high, so such a compound's gap is typically 1 to 2 eV too narrow, and can close."], "caution": "The crystal's structure or ground state is in some doubt; see the notes after the results.", "values": {"r²SCAN_gap_without_the_coupling_eV": 4.01, "r²SCAN_gap_with_the_coupling_eV": 3.91, "valence_top_at": "near k = (0.47, 0.03, 0.48)", "conduction_bottom_at": "Γ", "valence_spin_splitting_meV": 0, "valence_spin_splitting_coefficient_α_eV_Å": 0, "conduction_spin_splitting_meV": 0, "conduction_spin_splitting_coefficient_α_eV_Å": 0}, "structure": {"cell": {"a": 5.048, "c": 13.961}, "sites": [["Ag", "3a", 0, 0, 0], ["P", "3b", 0, 0, 0.5], ["F", "18f", 0.0516, 0.2838, 0.4332]], "relaxed_in": "r²SCAN", "starting_structure": "a calculated one from the Alexandria database"}, "ground_state": {"method": "r²SCAN", "program": "dft", "energy_above_hull_meV_per_atom": 0, "magnetic_order": "none"}, "notes_on_the_results": {"notes": ["Without the coupling, neither edge is a threefold level that lies clear of the other bands, so no split-off energy is given.", "The remaining notes are on the crystal's structure and ground state.", "Learned potentials relaxed some other structures of this formula and put them higher, and DFT didn't calculate them, so one may still be lower."]}, "run_times": {"this_property": ["r²SCAN+SOC single point with band energies (8 atoms, 98 k-points, with a search for the band edges over many further k-points): 9 s on 16 vCPUs (AMD EPYC)."]}}